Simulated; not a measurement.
{"formula": "Cd3Ga2Cl8", "space_group": "C2/m", "property": "relaxed structure and formation energy", "method": {"name": "r²SCAN+rVV10", "program": "dft", "known_error": "On layered crystals in our tests, it missed measured formation enthalpies by 0.08 eV per atom and volumes by 1.9% on average. Its competing phases and elements may have used any of our builds. Put on one zero, their energies agreed within 0.13 meV per atom in nine of ten, but about one magnetic run in fifty ended in another state."}, "notes": ["A learned potential took the relaxation's first steps, and DFT finished it. No distortion of lower symmetry was looked for, except any that an order of spins or orbitals brings, so the crystal may be unstable against one.", "The hull is built from a list of measured and predicted phases of these elements, in the same method. Most of those were relaxed by a learned potential and then loosely by DFT, which in a few left the potential's cell as it was.", "A label such as Cd1 counts that element's sites, in the structure's order.", "The formation energy is relative to hcp Cd, α-Ga and Cl₂ molecules.", "Our list of phases has no other structure of this formula, so none was compared.", "The gap of a halide in r²SCAN+rVV10 is typically 25 to 35% too narrow, by our tests."], "structure": {"cell": {"a": 13.896, "b": 7.727, "c": 6.608, "beta": 90.26}, "sites": [["Cd", "2a", 0, 0, 0], ["Cd", "4h", 0, 0.2555, 0.5], ["Ga", "4i", 0.2863, 0, 0.9911], ["Cl", "4i", 0.1044, 0, 0.3367], ["Cl", "4i", 0.3885, 0, 0.641], ["Cl", "8j", 0.1048, 0.24, 0.8289]], "relaxed_in": "r²SCAN+rVV10", "before_relaxation": {"source": "a calculated one from the Alexandria database", "space_group": "C2/m", "cell": {"a": 14.078, "b": 7.987, "c": 6.743, "beta": 92.11}, "sites": [["Cd", "2a", 0, 0, 0], ["Cd", "4h", 0, 0.2538, 0.5], ["Ga", "4i", 0.2902, 0, 0.9756], ["Cl", "4i", 0.1024, 0, 0.3399], ["Cl", "4i", 0.3922, 0, 0.632], ["Cl", "8j", 0.1065, 0.2327, 0.8328]]}}, "values": {"formation_energy_eV_per_atom": -1.194, "energy_above_hull_meV_per_atom": 86, "cohesive_energy_eV_per_atom": 2.77, "band_gap_eV": 2.96, "gap_is_direct": false, "least_direct_gap_eV": 3.23, "density_g_per_cm3": 3.56, "volume_Å3_per_atom": 27.29, "magnetic_order": "none", "dimensions_of_bonding": 2, "is_polar": false, "nearest_neighbours_Å": {"Cd–Cl": 2.61, "Ga–Cl": 2.72}, "neighbours": {"Cd1": "6 Cl (4 at 2.62 and 2 at 2.65 Å) [CdCl₆ octahedron, angles 87 to 93°]", "Cd2": "6 Cl (2 at 2.61, 2 at 2.62 and 2 at 2.68 Å) [CdCl₆ octahedron, angles 85 to 94°]", "Ga": "3 Cl (1 at 2.72 and 2 at 2.78 Å) [GaCl₃ trigonal pyramid; 2 more Cl at 3.30 Å]", "Cl1": "3 Cd (1 at 2.65 and 2 at 2.68 Å)", "Cl2": "2 Cd at 2.62 Å and 1 Ga at 2.72 Å", "Cl3": "2 Cd at 2.61 and 2.62 Å and 1 Ga at 2.78 Å"}, "shortest_distances_of_other_pairs_Å": {"Cd–Cd": 3.78, "Cd–Ga": 3.98, "Ga–Ga": 3.99}, "lowest_mixture_of_other_formulas": [{"formula": "CdCl2", "space_group": "R-3m", "share_of_atoms": 0.692, "formation_energy_eV_per_atom": -1.429, "structure_is_from": "the Materials Project"}, {"formula": "GaCl2", "space_group": "C2/m", "share_of_atoms": 0.231, "formation_energy_eV_per_atom": -1.258, "structure_is_by_analogy": true}, {"formula": "Ga", "share_of_atoms": 0.077}], "energy_above_that_mixture_meV_per_atom": 86}, "notes_on_the_results": {"notes": ["Through its 6 Cl, each Cd shares edges with 4 Cd, and corners with 4 Ga. Through its 3 Cl, Ga shares corners with 6 Cd.", "The strongest bonds, judged by their lengths, form layers, and the shortest contact between those is Ga–Cl at 3.30 Å.", "The GaCl₂ in the mixture lies 30 meV per atom below a measured form, which is in space group Pnna (COD 2107309).", "No moments survive from a start with parallel spins.", "The band gap is indirect, from a point near k = (0.76, 0.32, −0.36) to the zone-boundary point k = (0, 0, 0.5). The least direct gap lies at the zone-boundary point k = (0, 0, 0.5). Here k is in the reciprocal axes of the conventional cell."]}, "run_times": {"relaxation_and_ground_state": ["The learned potential PET-MAD, first guess at the structure, which DFT may not use (13 atoms): 16 s on 4 vCPUs (AMD EPYC).", "r²SCAN+rVV10 single point (13 atoms, 30 k-points, spin-polarised): 31 s on 4 vCPUs (Intel Xeon).", "r²SCAN+rVV10 relaxation, 2 runs (13 atoms): 10 s (120 k-points, 2 steps) and 16 s (30 k-points, 8 steps) on 16 vCPUs (Intel Xeon).", "r²SCAN+rVV10 single point with band energies, 3 runs (13 atoms, 30 k-points): from 6 s (bands at 68 k-points) to 8 s (bands at 54 k-points) on 16 vCPUs, summing to 21 s.", "Together these used 16 vCPU-minutes."]}}